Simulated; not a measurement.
{"series": "A free film of a compound in the phase wurtzite (P6₃mc) with (10-10) faces, 6 layers of cations thick, in a 2×1 cell, at its crystal's own lattice, with 2 × (HCl taken up) on each face of the cell", "what_changes": "the compound", "about": "These values are gathered from the members' own records, and the series may have further members that aren't given here. A pair of members is compared in the methods that have both. The methods disagree on it if two put it in opposite orders, each by more than any stated margin, and it's otherwise too close to tell if one is within that margin. Signs are counted likewise. A percentage is null where the mean size is within the margin. Agreement between methods doesn't show that they're right.", "quantities": [{"quantity": "the mean surface energy of its two faces, against free HCl at 0 K, in J/m²", "methods_and_checks": ["Single points, in VASP unless another code is named, on r²SCAN+rVV10 structures that the learned potential PET-MAD searched, at 0 K with static nuclei. One-shot HSE06 is HSE06's energy and levels on r²SCAN+rVV10's orbitals, without self-consistency. It hasn't been checked against measurements. A search with twice the effort, from another seed, found a lower form, by over 0.02 J/m², in 3 of 34 films with an ending or moved ions that keep their phase. The largest gain was 0.09 J/m², or 8% of their mean surface energy. The records give the forms so found, but a film with no such start may have missed as much."], "members": [{"member": "AlN", "r²SCAN+rVV10": -0.766, "r²SCAN": -0.793, "PBEsol": -0.756, "LDA": -0.958, "one-shot HSE06": -0.739}, {"member": "GaN", "r²SCAN+rVV10": -0.857, "r²SCAN": -0.912, "PBEsol": -0.881, "LDA": -1.05, "one-shot HSE06": -0.89}, {"member": "ZnO", "note": "It lies on another cut of the crystal than the one that breaks the fewest bonds, on which it ended higher or left its phase. Its cut leaves part of a rumpled layer on each face, so each of its layers here joins parts of two. Like films may lie on either cut, and a difference between them can be mainly due to that. The bare film that its change counts from lies on another cut of the crystal, so that change includes rearranging the film from one cut to the other.", "r²SCAN+rVV10": -0.727, "r²SCAN": -0.752, "PBEsol": -0.764, "LDA": -0.913, "one-shot HSE06": -0.77}], "agreement": {"margin": 0.02, "all methods": {"on_each_member's_sign": {"agree": 3, "disagree": 0}, "on_each_pair's_order": {"agree": 2, "disagree": 1}}, "r²SCAN against r²SCAN+rVV10": {"on_each_member's_sign": {"agree": 3, "disagree": 0}, "on_each_pair's_order": {"agree": 3, "disagree": 0}, "mean_difference": -0.0357, "mean_absolute_difference_as_percent_of_the_mean_size": 4.6, "mean_absolute_difference_in_changes_between_members_as_percent_of_their_mean_size": 23.1}, "PBEsol against r²SCAN+rVV10": {"on_each_member's_sign": {"agree": 3, "disagree": 0}, "on_each_pair's_order": {"agree": 2, "disagree": 0, "too_close_to_tell": 1}, "mean_difference": -0.017, "mean_absolute_difference_as_percent_of_the_mean_size": 3.0, "mean_absolute_difference_in_changes_between_members_as_percent_of_their_mean_size": 36.2}, "LDA against r²SCAN+rVV10": {"on_each_member's_sign": {"agree": 3, "disagree": 0}, "on_each_pair's_order": {"agree": 3, "disagree": 0}, "mean_difference": -0.19, "mean_absolute_difference_as_percent_of_the_mean_size": 24.3, "mean_absolute_difference_in_changes_between_members_as_percent_of_their_mean_size": 5.4}, "one-shot HSE06 against r²SCAN+rVV10": {"on_each_member's_sign": {"agree": 3, "disagree": 0}, "on_each_pair's_order": {"agree": 2, "disagree": 1}, "mean_difference": -0.0163, "mean_absolute_difference_as_percent_of_the_mean_size": 4.4, "mean_absolute_difference_in_changes_between_members_as_percent_of_their_mean_size": 53.8}}}, {"quantity": "the film's energy over the compound's usual crystal, against free HCl at 0 K, in meV per cation", "methods_and_checks": ["Single points, in VASP unless another code is named, on r²SCAN+rVV10 structures that the learned potential PET-MAD searched, at 0 K with static nuclei. One-shot HSE06 is HSE06's energy and levels on r²SCAN+rVV10's orbitals, without self-consistency. It hasn't been checked against measurements. A search with twice the effort, from another seed, found a lower form, by over 0.02 J/m², in 3 of 34 films with an ending or moved ions that keep their phase. The largest gain was 0.09 J/m², or 8% of their mean surface energy. The records give the forms so found, but a film with no such start may have missed as much."], "members": [{"member": "AlN", "r²SCAN+rVV10": -122.7, "r²SCAN": -127.2, "PBEsol": -121.2, "LDA": -153.6, "one-shot HSE06": -118.6}, {"member": "GaN", "r²SCAN+rVV10": -147.4, "r²SCAN": -156.8, "PBEsol": -151.5, "LDA": -180.5, "one-shot HSE06": -153.0}, {"member": "ZnO", "note": "It lies on another cut of the crystal than the one that breaks the fewest bonds, on which it ended higher or left its phase. Its cut leaves part of a rumpled layer on each face, so each of its layers here joins parts of two. Like films may lie on either cut, and a difference between them can be mainly due to that. The bare film that its change counts from lies on another cut of the crystal, so that change includes rearranging the film from one cut to the other.", "r²SCAN+rVV10": -127.1, "r²SCAN": -131.3, "PBEsol": -133.5, "LDA": -159.6, "one-shot HSE06": -134.6}], "agreement": {"margin": 3.0, "all methods": {"on_each_member's_sign": {"agree": 3, "disagree": 0}, "on_each_pair's_order": {"agree": 3, "disagree": 0}}, "r²SCAN against r²SCAN+rVV10": {"on_each_member's_sign": {"agree": 3, "disagree": 0}, "on_each_pair's_order": {"agree": 3, "disagree": 0}, "mean_difference": -6.03, "mean_absolute_difference_as_percent_of_the_mean_size": 4.6, "mean_absolute_difference_in_changes_between_members_as_percent_of_their_mean_size": 21.1}, "PBEsol against r²SCAN+rVV10": {"on_each_member's_sign": {"agree": 3, "disagree": 0}, "on_each_pair's_order": {"agree": 3, "disagree": 0}, "mean_difference": -3.0, "mean_absolute_difference_as_percent_of_the_mean_size": 3.0, "mean_absolute_difference_in_changes_between_members_as_percent_of_their_mean_size": 32.0}, "LDA against r²SCAN+rVV10": {"on_each_member's_sign": {"agree": 3, "disagree": 0}, "on_each_pair's_order": {"agree": 3, "disagree": 0}, "mean_difference": -32.2, "mean_absolute_difference_as_percent_of_the_mean_size": 24.3, "mean_absolute_difference_in_changes_between_members_as_percent_of_their_mean_size": 8.9}, "one-shot HSE06 against r²SCAN+rVV10": {"on_each_member's_sign": {"agree": 3, "disagree": 0}, "on_each_pair's_order": {"agree": 3, "disagree": 0}, "mean_difference": -3.0, "mean_absolute_difference_as_percent_of_the_mean_size": 4.3, "mean_absolute_difference_in_changes_between_members_as_percent_of_their_mean_size": 47.0}}}, {"quantity": "the film's gap, in eV", "methods_and_checks": ["Single points, in VASP unless another code is named, on r²SCAN+rVV10 structures that the learned potential PET-MAD searched, at 0 K with static nuclei. One-shot HSE06 is HSE06's energy and levels on r²SCAN+rVV10's orbitals, without self-consistency. The crystals' ionisation energies in HSE06, one-shot or self-consistent, against 9 from photoemission on oxides and GaN: 7% off on average (our mark is 10%), and 3 are too large in size; the changes between them are 71% off (mark 50%), and 24 of 27 go the right way. This missed our marks. A search with twice the effort, from another seed, found a lower form, by over 0.02 J/m², in 3 of 34 films with an ending or moved ions that keep their phase. The largest gain was 0.09 J/m², or 8% of their mean surface energy. The records give the forms so found, but a film with no such start may have missed as much. With hydrogen on the faces, the levels depend on which of several nearly tied arrangements is lowest. In 33 of our first 94 watered films with several forms, those within 0.1 eV of each other differed by over 0.5 eV in the vacuum's step, and by up to 1.9 eV, or 30% of an ionisation energy. One-shot gaps are wider than self-consistent ones by 10% in TiO2, 32% in CeO2, and within 5% of them in our other compounds that had both."], "members": [{"member": "AlN", "r²SCAN+rVV10": 3.75, "one-shot HSE06": 4.54}, {"member": "GaN", "r²SCAN+rVV10": 2.05, "one-shot HSE06": 3.03}, {"member": "ZnO", "note": "It lies on another cut of the crystal than the one that breaks the fewest bonds, on which it ended higher or left its phase. Its cut leaves part of a rumpled layer on each face, so each of its layers here joins parts of two. Like films may lie on either cut, and a difference between them can be mainly due to that. The bare film that its change counts from lies on another cut of the crystal, so that change includes rearranging the film from one cut to the other.", "r²SCAN+rVV10": 1.59, "one-shot HSE06": 2.93}], "agreement": {"margin": 0.05, "one-shot HSE06 against r²SCAN+rVV10": {"on_each_member's_sign": {"agree": 3, "disagree": 0}, "on_each_pair's_order": {"agree": 3, "disagree": 0}, "mean_difference": 1.04, "mean_absolute_difference_as_percent_of_the_mean_size": 42.1, "mean_absolute_difference_in_changes_between_members_as_percent_of_their_mean_size": 25.5}}}, {"quantity": "the crystal's ionisation energy through the film's faces, as their mean, in eV", "methods_and_checks": ["Single points, in VASP unless another code is named, on r²SCAN+rVV10 structures that the learned potential PET-MAD searched, at 0 K with static nuclei. One-shot HSE06 is HSE06's energy and levels on r²SCAN+rVV10's orbitals, without self-consistency. The crystals' ionisation energies in HSE06, one-shot or self-consistent, against 9 from photoemission on oxides and GaN: 7% off on average (our mark is 10%), and 3 are too large in size; the changes between them are 71% off (mark 50%), and 24 of 27 go the right way. This missed our marks. A search with twice the effort, from another seed, found a lower form, by over 0.02 J/m², in 3 of 34 films with an ending or moved ions that keep their phase. The largest gain was 0.09 J/m², or 8% of their mean surface energy. The records give the forms so found, but a film with no such start may have missed as much. With hydrogen on the faces, the levels depend on which of several nearly tied arrangements is lowest. In 33 of our first 94 watered films with several forms, those within 0.1 eV of each other differed by over 0.5 eV in the vacuum's step, and by up to 1.9 eV, or 30% of an ionisation energy. One-shot gaps are wider than self-consistent ones by 10% in TiO2, 32% in CeO2, and within 5% of them in our other compounds that had both."], "members": [{"member": "AlN", "r²SCAN+rVV10": 8.42, "one-shot HSE06": 8.99}, {"member": "GaN", "r²SCAN+rVV10": 7.65, "one-shot HSE06": 8.2}, {"member": "ZnO", "note": "It lies on another cut of the crystal than the one that breaks the fewest bonds, on which it ended higher or left its phase. Its cut leaves part of a rumpled layer on each face, so each of its layers here joins parts of two. Like films may lie on either cut, and a difference between them can be mainly due to that. The bare film that its change counts from lies on another cut of the crystal, so that change includes rearranging the film from one cut to the other.", "r²SCAN+rVV10": 7.07, "one-shot HSE06": 8.13}], "agreement": {"margin": 0.05, "one-shot HSE06 against r²SCAN+rVV10": {"on_each_member's_sign": {"agree": 3, "disagree": 0}, "on_each_pair's_order": {"agree": 3, "disagree": 0}, "mean_difference": 0.727, "mean_absolute_difference_as_percent_of_the_mean_size": 9.4, "mean_absolute_difference_in_changes_between_members_as_percent_of_their_mean_size": 37.8}}}, {"quantity": "the energy of the change from the bare film, against free HCl at 0 K, in eV for each (HCl taken up)", "methods_and_checks": ["Single points, in VASP unless another code is named, on r²SCAN+rVV10 structures that the learned potential PET-MAD searched, at 0 K with static nuclei. One-shot HSE06 is HSE06's energy and levels on r²SCAN+rVV10's orbitals, without self-consistency. It hasn't been checked against measurements. A search with twice the effort, from another seed, found a lower form, by over 0.02 J/m², in 3 of 34 films with an ending or moved ions that keep their phase. The largest gain was 0.09 J/m², or 8% of their mean surface energy. The records give the forms so found, but a film with no such start may have missed as much."], "members": [{"member": "AlN", "r²SCAN+rVV10": -3.28, "r²SCAN": -3.118, "PBEsol": -2.992, "LDA": -3.292, "one-shot HSE06": -2.987}, {"member": "GaN", "r²SCAN+rVV10": -3.045, "r²SCAN": -2.875, "PBEsol": -2.735, "LDA": -3.058, "one-shot HSE06": -2.765}, {"member": "ZnO", "note": "It lies on another cut of the crystal than the one that breaks the fewest bonds, on which it ended higher or left its phase. Its cut leaves part of a rumpled layer on each face, so each of its layers here joins parts of two. Like films may lie on either cut, and a difference between them can be mainly due to that. The bare film that its change counts from lies on another cut of the crystal, so that change includes rearranging the film from one cut to the other.", "r²SCAN+rVV10": -2.118, "r²SCAN": -1.96, "PBEsol": -1.849, "LDA": -2.146, "one-shot HSE06": -1.865}], "agreement": {"margin": 0.03, "all methods": {"on_each_member's_sign": {"agree": 3, "disagree": 0}, "on_each_pair's_order": {"agree": 3, "disagree": 0}}, "r²SCAN against r²SCAN+rVV10": {"on_each_member's_sign": {"agree": 3, "disagree": 0}, "on_each_pair's_order": {"agree": 3, "disagree": 0}, "mean_difference": 0.163, "mean_absolute_difference_as_percent_of_the_mean_size": 5.8, "mean_absolute_difference_in_changes_between_members_as_percent_of_their_mean_size": 1.0}, "PBEsol against r²SCAN+rVV10": {"on_each_member's_sign": {"agree": 3, "disagree": 0}, "on_each_pair's_order": {"agree": 3, "disagree": 0}, "mean_difference": 0.289, "mean_absolute_difference_as_percent_of_the_mean_size": 10.3, "mean_absolute_difference_in_changes_between_members_as_percent_of_their_mean_size": 3.5}, "LDA against r²SCAN+rVV10": {"on_each_member's_sign": {"agree": 3, "disagree": 0}, "on_each_pair's_order": {"agree": 3, "disagree": 0}, "mean_difference": -0.0177, "mean_absolute_difference_as_percent_of_the_mean_size": 0.6, "mean_absolute_difference_in_changes_between_members_as_percent_of_their_mean_size": 1.4}, "one-shot HSE06 against r²SCAN+rVV10": {"on_each_member's_sign": {"agree": 3, "disagree": 0}, "on_each_pair's_order": {"agree": 3, "disagree": 0}, "mean_difference": 0.275, "mean_absolute_difference_as_percent_of_the_mean_size": 9.8, "mean_absolute_difference_in_changes_between_members_as_percent_of_their_mean_size": 3.4}}}, {"quantity": "the mean surface stress, in N/m", "methods_and_checks": ["Single points, in VASP unless another code is named, on r²SCAN+rVV10 structures that the learned potential PET-MAD searched, at 0 K with static nuclei. One-shot HSE06 is HSE06's energy and levels on r²SCAN+rVV10's orbitals, without self-consistency. It hasn't been checked against measurements. A search with twice the effort, from another seed, found a lower form, by over 0.02 J/m², in 3 of 34 films with an ending or moved ions that keep their phase. The largest gain was 0.09 J/m², or 8% of their mean surface energy. The records give the forms so found, but a film with no such start may have missed as much."], "members": [{"member": "AlN", "r²SCAN+rVV10": -2.27}, {"member": "GaN", "r²SCAN+rVV10": -1.38}, {"member": "ZnO", "note": "It lies on another cut of the crystal than the one that breaks the fewest bonds, on which it ended higher or left its phase. Its cut leaves part of a rumpled layer on each face, so each of its layers here joins parts of two. Like films may lie on either cut, and a difference between them can be mainly due to that. The bare film that its change counts from lies on another cut of the crystal, so that change includes rearranging the film from one cut to the other.", "r²SCAN+rVV10": -1.33}]}, {"quantity": "the polar shift in the film's middle, as a percentage of the crystal's", "methods_and_checks": ["Single points, in VASP unless another code is named, on r²SCAN+rVV10 structures that the learned potential PET-MAD searched, at 0 K with static nuclei. One-shot HSE06 is HSE06's energy and levels on r²SCAN+rVV10's orbitals, without self-consistency. It hasn't been checked against measurements. A search with twice the effort, from another seed, found a lower form, by over 0.02 J/m², in 3 of 34 films with an ending or moved ions that keep their phase. The largest gain was 0.09 J/m², or 8% of their mean surface energy. The records give the forms so found, but a film with no such start may have missed as much. With hydrogen on the faces, the levels depend on which of several nearly tied arrangements is lowest. In 33 of our first 94 watered films with several forms, those within 0.1 eV of each other differed by over 0.5 eV in the vacuum's step, and by up to 1.9 eV, or 30% of an ionisation energy."], "members": [{"member": "AlN", "r²SCAN+rVV10": 100.0}, {"member": "GaN", "r²SCAN+rVV10": 100.0}, {"member": "ZnO", "note": "It lies on another cut of the crystal than the one that breaks the fewest bonds, on which it ended higher or left its phase. Its cut leaves part of a rumpled layer on each face, so each of its layers here joins parts of two. Like films may lie on either cut, and a difference between them can be mainly due to that. The bare film that its change counts from lies on another cut of the crystal, so that change includes rearranging the film from one cut to the other.", "r²SCAN+rVV10": 100.0}]}]}